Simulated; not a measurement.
{"formula": "Sc3Co", "space_group": "P2_12_12_1", "property": "altermagnetism and spin splitting", "method": {"name": "r²SCAN", "program": "The DFT code and BoltzTraP2 26.3.1", "known_error": "Its classing of a given order agreed with a second analysis for all 137 antiferromagnets in our tests, and r²SCAN overstated the largest splitting by 40% in the one metal that we set against photoemission (Yang et al., arXiv:2405.12575)."}, "notes": ["The remaining notes are on the crystal's structure and ground state.", "r²SCAN puts the magnetic metals Cr, Fe and Co too low in energy beside many of their compounds, so one that has been made can seem unstable, most of all where that element is among its competing phases."], "caution": "The crystal's structure or ground state is in some doubt; see the notes after the results.", "structure": {"cell": {"a": 5.852, "b": 6.361, "c": 8.658}, "sites": [["Sc", "4a", 0.0508, 0.187, 0.0628], ["Sc", "4a", 0.0915, 0.1731, 0.4334], ["Sc", "4a", 0.124, 0.4553, 0.7469], ["Co", "4a", 0.215, 0.8977, 0.2233]], "relaxed_in": "r²SCAN", "starting_structure": "a guess, made by putting other elements into another crystal's structure, and relaxing or resizing it with learned potentials"}, "values": {"is_altermagnet": true, "largest_spin_moment_within_a_sphere_μB": 0.38, "wave_type": "d", "mean_splitting_in_the_top_1_eV_of_filled_states_eV": 0.016, "mean_splitting_in_the_bottom_1_eV_of_empty_states_eV": 0.012, "largest_splitting_in_those_filled_states_eV": 0.11, "largest_spin_polarisation_of_a_current_percent": 6, "is_clearly_below_other_sorts_of_order": false, "best_other_order_less_best_altermagnet_meV_per_magnetic_atom": 1.6}, "ground_state": {"method": "r²SCAN", "program": "dft", "energy_above_hull_meV_per_atom": 17, "magnetic_order": "antiferromagnetic", "kind_of_order_is_decided_in_this_method": false}, "notes_on_the_results": {"notes": ["In the calculated order, spins are opposed in all of the Co–Co pairs at 4.08 Å and in all at 4.54 Å. The real crystal's pattern can be another.", "It is an altermagnet, of d-wave type. No translation or inversion takes one spin's atoms to the other's, but a twofold screw rotation does. So the two spins' bands are split, with a sign that changes across two surfaces through Γ. Of the orders that were searched, the best that isn't an altermagnet lies within 4 meV per Co of it, which is too close to rank. An order that alternates from cell to cell is no altermagnet. For each of the 7 distinct ways to double the cell, the one that is most like this order was also run, with no atom moved from this order's own relaxed structure. The lowest of those, which alternates across the (001) planes, lies within 4 meV per Co of it, which is too close to rank. Its moments died away in that run. The energy that is given for the best other order counts the lowest of the doubled cells too.", "The splittings leave out spin–orbit coupling, and are between each band and the same band of the other spin at its k-point. A mean splitting is over a mesh of 251 k-points that is skewed to keep off the planes where symmetry allows no splitting. The largest splitting found in the top 1 eV of the filled states is 0.11 eV, between −0.22 and −0.11 eV from the Fermi level, at a point near k = (0.04, 0.24, 0.38). Bands are paired in order of energy, which understates a splitting where they cross. By BoltzTraP2, at 300 K and with one relaxation time for both spins, a current is polarised by up to 6%, one way roughly along [0 3 2] and the other way roughly along [0 3 −2]. Here k is in the reciprocal axes of the conventional cell.", "The remaining notes are on the crystal's structure and ground state.", "The magnetic order is undecided, since the lowest states are too close to rank with confidence. Only some starts reach its moments, and DFT often gives such a metal moments that the real one lacks, so this one's may not be real."]}, "run_times": {"this_property": ["r²SCAN single point with band energies (16 atoms, 280 k-points, bands at 125 k-points, spin-polarised): 5.2 min on 16 vCPUs (Intel Xeon).", "BoltzTraP2, band interpolation and Boltzmann transport for one spin (16 atoms, 13 bands, 190 irreducible k-points): 3 s on 16 vCPUs (AMD EPYC).", "r²SCAN single point, 15 runs (spin-polarised): from 2.1 min to 5.5 min (both of those: 32 atoms, 96 k-points) on 16 vCPUs (Intel Xeon), summing to 49 min.", "Together these used 14 vCPU-hours."]}}